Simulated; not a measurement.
{"formula": "C11H9Cl2NO6", "space_group": "P-1", "property": "band gap", "method": {"name": "HSE06, without phonons or spin–orbit coupling, but for the values that name the coupling", "program": "dft", "known_error": ""}, "notes": ["Coordinates of k are in the reciprocal axes of the conventional cell."], "structure": {"cell": {"a": 7.342, "b": 9.613, "c": 9.844, "alpha": 87.93, "beta": 67.39, "gamma": 66.86}, "sites": [["C", "2i", 0.2257, 0.1883, 0.1043], ["C", "2i", 0.2275, 0.2895, 0.9994], ["C", "2i", 0.2294, 0.0473, 0.0688], ["C", "2i", 0.2363, 0.0103, 0.9322], ["C", "2i", 0.2357, 0.1146, 0.8317], ["C", "2i", 0.2382, 0.5582, 0.6268], ["C", "2i", 0.2431, 0.7171, 0.608], ["C", "2i", 0.2514, 0.476, 0.5059], ["C", "2i", 0.2591, 0.7728, 0.4677], ["C", "2i", 0.264, 0.5336, 0.3716], ["C", "2i", 0.264, 0.6892, 0.3566], ["H", "2i", 0.2276, 0.4005, 0.0154], ["H", "2i", 0.2282, 0.9685, 0.1504], ["H", "2i", 0.2319, 0.3292, 0.7955], ["H", "2i", 0.2377, 0.3144, 0.2489], ["H", "2i", 0.2401, 0.0933, 0.7234], ["H", "2i", 0.2421, 0.9013, 0.9019], ["H", "2i", 0.2438, 0.6305, 0.9048], ["H", "2i", 0.2695, 0.6704, 0.1594], ["H", "2i", 0.4632, 0.5873, 0.9099], ["O", "2i", 0.2196, 0.2184, 0.2368], ["O", "2i", 0.2252, 0.5124, 0.7489], ["O", "2i", 0.2326, 0.788, 0.7132], ["O", "2i", 0.27, 0.7412, 0.2302], ["O", "2i", 0.2758, 0.4665, 0.2591], ["O", "2i", 0.3115, 0.6177, 0.975], ["N", "2i", 0.2315, 0.2489, 0.8687], ["Cl", "2i", 0.249, 0.2972, 0.5238], ["Cl", "2i", 0.2672, 0.9485, 0.4435]], "relaxed_in": "r²SCAN+rVV10", "starting_structure": "a measured one from the Crystallography Open Database"}, "values": {"band_gap_eV": 2.29, "gap_type": "indirect, but nearly direct", "valence_top_at": "zone-boundary point k = (0.5, 0, 0)", "conduction_bottom_at": "zone-boundary point k = (0, 0.5, 0)", "least_direct_gap_eV": 2.31, "least_direct_gap_at": "zone-boundary point k = (0.5, 0, 0.5)", "band_gap_with_spin_orbit_eV": 2.29}, "ground_state": {"method": "r²SCAN+rVV10", "program": "dft", "energy_above_hull_meV_per_atom": 262, "band_gap_eV": 1.54, "magnetic_order": "none"}, "notes_on_the_results": {"notes": ["Spin–orbit coupling doesn't change the gap in r²SCAN on this structure, and so is taken not to change HSE06's."]}, "run_times": {"this_property": ["HSE06 single point with band energies (58 atoms, 18 k-points, bands at 7 k-points): 40 s on 32 vCPUs (Intel Xeon).", "r²SCAN single point, 2 runs (58 atoms): 17 s (18 k-points) and 48 s (80 k-points) on 16 vCPUs (Intel Xeon).", "r²SCAN single point with band energies, 2 runs (58 atoms, 18 k-points): 39 s (bands at 90 k-points) and 62 s (bands at 53 k-points) on 16 vCPUs (Intel Xeon).", "r²SCAN+SOC single point with band energies (58 atoms, 18 k-points, with a search for the band edges over many further k-points): 58 s on 16 vCPUs (Intel Xeon).", "Together these used 81 vCPU-minutes.", "Of these, the runs added for a study of the band edges with spin–orbit coupling (methods run: r²SCAN, r²SCAN+SOC) used 60 vCPU-minutes.", "A calculation may also rest on runs that weren't added for it."]}}